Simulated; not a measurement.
{"formula": "TiMnCoSn", "space_group": "F-43m", "property": "lattice thermal conductivity", "of": {"temperature_K": 600}, "method": {"name": "the phonons' Boltzmann equation with three-phonon, four-phonon and isotope scattering but none by electrons or spins, and wave-like tunnelling between branches, on forces from r²SCAN", "program": "The DFT code, phono3py 4.13 and FourPhonon 1.3, with our own scripts for the force constants", "known_error": "In our test on six metals, against the lattice's part in published calculations that have the electrons' scattering, three came within 15% and three were about 2 to 4 times too high, and four carbides and nitrides that we checked for their high values were 4 to 9 times too high."}, "notes": ["The crystal is taken as perfectly ordered, and any mixing of its elements on one kind of site, as in a solid solution, would usually lower the conductivity, and greatly if their masses differ widely.", "The conductivity is a mean over directions, for the perfect lattice as it is at 0 K, whether or not that survives to this temperature.", "The force constants were fitted to the forces in 84 randomly displaced supercells, without the long-range forces of Born charges, which need a gap.", "The forces are those of the ferrimagnetic state that was calculated, at 0 K. Heat that the spins carry is left out, and so is their scattering of phonons. That scattering would lower the lattice's part, above all where the spins are disordered.", "In r²SCAN the crystal has no gap, or one of under 0.1 eV. Heat that electrons carry, which is most of a good metal's, is left out, and so is their scattering of phonons. In our test, InAs, InSb and black phosphorus, whose calculated gaps are under 0.1 eV, came within 13% of their measured conductivities. Cu, TiC and θ-TaN came within 15% of the lattice's part in published calculations that have that scattering, but W was 4 times as high. Al was about 2 to 3.5 times as high as published even without it. TiN, HfN, TaC and NbC, which were checked for their high values, were 4 to 9 times as high as published lattice parts.", "The strongest bonds set the cubic forces' share, which says little of a loosely held atom.", "The carriers' medians are weighted by the heat that each mode carries, and that of the free path needn't be the product of the other two. These medians follow whichever modes still carry the heat, so more scattering can raise them.", "Branches are counted from the lowest at each wavevector.", "The phonons' mesh has 3,375 wavevectors, and a listed mode's share of the heat is that of all its equivalent wavevectors together. The modes nearest Γ also stand for the longer waves that the mesh misses, so their shares, and those of the lowest frequencies, depend on the mesh.", "Tunnelling between branches is in the conductivity, and is left out of the shares of the heat and of the medians.", "The heat capacity and the diffusivity too are the vibrations' alone.", "The supercells' electrons are smeared by 0.2 eV, which weakens any anomaly that comes from the Fermi surface.", "Wavevectors q are in the reciprocal axes of the conventional cell.", "The values leave out spin–orbit coupling.", "The remaining notes are on the crystal's structure and ground state.", "r²SCAN puts the magnetic metals Cr, Fe and Co too low in energy beside many of their compounds, so one that has been made can seem unstable, most of all where that element is among its competing phases.", "r²SCAN can give a metal moments that are too large, or that the real one lacks, and can choose the wrong order."], "caution": "Some of these results are doubtful; see the notes after them.", "structure": {"cell": {"a": 6.228}, "sites": [["Ti", "4a", 0, 0, 0], ["Mn", "4c", 0.25, 0.25, 0.25], ["Co", "4d", 0.75, 0.75, 0.75], ["Sn", "4b", 0.5, 0.5, 0.5]], "relaxed_in": "r²SCAN", "starting_structure": "a calculated one from the Open Quantum Materials Database"}, "values": {"conductivity_W_per_m_K": 1.7, "isotopically_pure_conductivity_W_per_m_K": 1.7, "conductivity_in_100_nm_grains_W_per_m_K": 1.5, "frequency_below_which_heat_is_carried_in_100_nm_grains_cm-1": {"50%": 57, "90%": 152}, "percent_of_heat_by_the_lowest_three_branches_in_100_nm_grains": 83, "lattice_thermal_diffusivity_mm2_per_s": 0.62, "isochoric_heat_capacity_MJ_per_m3_K": 2.7, "heat_carriers": {"median_free_path_nm": 5.8, "median_speed_km_per_s": 2.3, "median_lifetime_ps": 2.3, "percent_of_heat_capacity_that_carries_half_the_heat": 1.3}, "frequency_below_which_heat_is_carried_cm-1": {"50%": 54, "90%": 147}, "percent_of_heat_by_frequency_cm-1": {"0 to 40": 36, "40 to 60": 23, "60 to 80": 16, "80 to 100": 5, "100 to 120": 5, "120 to 140": 4, "140 to 160": 5, "160 to 180": 3, "over 180": 4}, "percent_of_heat_by_branch": {"1": 32, "2": 24, "3": 30, "4": 3, "5": 3, "6": 3, "7 to 12": 6}, "modes_that_carry_the_most_heat": [{"branch": 3, "at": "q = (1/15, 1/15, 1/15)", "equivalent_wavevectors": 8, "frequency_cm-1": 33, "speed_km_per_s": 5.1, "lifetime_ps": 13, "percent_of_heat": 7.4}, {"branch": 3, "at": "q = (1/5, 1/15, 1/15)", "equivalent_wavevectors": 24, "frequency_cm-1": 55, "speed_km_per_s": 4.5, "lifetime_ps": 3.9, "percent_of_heat": 3.5}, {"branch": 1, "at": "q = (1/5, 1/15, 1/15)", "equivalent_wavevectors": 24, "frequency_cm-1": 24, "speed_km_per_s": 3.3, "lifetime_ps": 6.8, "percent_of_heat": 3.3}, {"branch": 2, "at": "q = (2/15, 0, 0)", "equivalent_wavevectors": 6, "frequency_cm-1": 22, "speed_km_per_s": 3.1, "lifetime_ps": 23, "percent_of_heat": 3.2}, {"branch": 1, "at": "q = (2/15, 0, 0)", "equivalent_wavevectors": 6, "frequency_cm-1": 22, "speed_km_per_s": 3.1, "lifetime_ps": 23, "percent_of_heat": 3.2}, {"branch": 3, "at": "q = (2/15, 0, 0)", "equivalent_wavevectors": 6, "frequency_cm-1": 29, "speed_km_per_s": 4.0, "lifetime_ps": 12, "percent_of_heat": 2.8}, {"branch": 2, "at": "q = (1/5, 1/15, 1/15)", "equivalent_wavevectors": 24, "frequency_cm-1": 33, "speed_km_per_s": 2.9, "lifetime_ps": 6.9, "percent_of_heat": 2.6}, {"branch": 1, "at": "q = (4/15, 2/15, 0)", "equivalent_wavevectors": 24, "frequency_cm-1": 28, "speed_km_per_s": 4.0, "lifetime_ps": 3.8, "percent_of_heat": 2.4}], "heat_capacity_weighted_anharmonic_linewidth_percent_of_frequency": 6.1, "cubic_forces_at_classical_thermal_displacements_percent_of_harmonic": 26, "four_phonon_percent_of_heat_carrying_phonons_scattering": 13, "tunnelling_percent_of_conductivity": 18}, "ground_state": {"method": "r²SCAN", "program": "dft", "energy_above_hull_meV_per_atom": 139, "magnetic_order": "ferrimagnetic"}, "notes_on_the_results": {"notes": ["The conductivity would be 12% higher without four-phonon scattering, and unchanged in the relaxation-time approximation.", "Our own correction for the longest sound waves, which phono3py's mesh samples poorly, gives 8% of the conductivity.", "The grains' walls are taken to scatter every phonon. The conductivity in grains includes 0.30 W/(m K) of tunnelling, which was calculated again with the walls' scattering added to the modes' widths.", "Tunnelling isn't calculated again for the mean values without four-phonon scattering and with one isotope of each element, but is held at 0.31 W/(m K).", "By the fitted force constants, the lowest optical mode at Γ is 147 cm⁻¹, with 73% of its kinetic energy on Co and 19% on Mn; and the lowest mode of the waves that double the cell, at X, is 57 cm⁻¹, moving the atoms mostly across the wavevector, with 49% of its kinetic energy on Sn, 29% on Co and 21% on Mn. A mode can be low because its atoms are heavy, so these shares needn't show which atom is held most loosely.", "At 600 K its phonons are strongly damped. Heat then also shifts their frequencies, which is left out, and can change the value by a third or more.", "A separate calculation of its harmonic spectrum, by frozen waves, found no imaginary mode at its own wavevectors."]}, "run_times": {"this_property": ["Drawing of randomly displaced supercells: 1 s on 4 vCPUs (AMD EPYC).", "r²SCAN single point, 88 runs (spin-polarised): from 12 s (16 atoms, 4×4×4 k-mesh) to 2.3 min (32 atoms, 96 k-points) on 16 vCPUs (AMD EPYC), summing to 77 min.", "phono3py and FourPhonon, phonon Boltzmann transport with three-phonon scattering and randomly sampled four-phonon processes, after a fit of force constants to given forces (4 atoms, 3,375 three-phonon q-points): 90 s on 16 vCPUs (AMD EPYC).", "Together these used 21 vCPU-hours."]}}